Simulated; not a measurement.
{"formula": "BaIn11Sn", "space_group": "C2/m", "property": "orbital make-up of the electronic states", "method": {"name": "r²SCAN, with Löwdin's projections of the states", "program": "our DFT code", "known_error": "In our tests on 61 crystals, our DFT code and VASP agreed within 0.05 eV on a centre and 1 point on a share nine times in ten, but another choice of orbitals often changes a share by 10 to 60% of itself, and typically moves a centre by 0.1 eV, or by 0.3 for an early metal's d and 0.7 for a metal's p."}, "notes": ["Our DFT code projects the states on free atoms' orbitals, made orthogonal by Löwdin's method, and our own script averages over energy, so counts and shares are approximate.", "A shell's centre is the mean energy of the middle 80% of its filled states, over all its element's atoms, and its marks are the means around their 10% and 90% points. Its count includes its share of the bonds, so a formally empty shell has one too.", "Energies are from the Fermi level, and states are counted down to −17 eV. A shell may have gaps between its marks, so its centre is a mean and needn't be a level. Weight in a distant band can pull a mark far out, and the centre too.", "Densities of states are of both spins, and are converged to about 5%, except beside narrow peaks and in dips. Those at the Fermi level are averaged over about 0.1 eV, so beside a steep edge they take in its tail.", "The rest of the states lies in shells that aren't named, such as most elements' outer s, or in no orbital, as between the atoms. Most metals' empty p shells aren't projected on, so their neighbours' counts and shares take in part of that weight.", "The empty d shell of Ba is projected on for the shares, and not for the counts.", "The d shell of Ba is wide enough to take in part of the neighbours' states, so its weight at the Fermi level can be too high.", "These states are calculated without spin–orbit coupling, which would split Ba 5p, In 5p and Sn 5p.", "The remaining notes are on the crystal's structure and ground state.", "r²SCAN puts grey tin, the reference for Sn, about 0.1 eV per atom too far below white tin, the metal (against the real difference in Mehl et al., arXiv:2010.07168). So a metal's formation energy can be about 0.1 eV too high for each Sn atom, as our fit to measured intermetallics also finds, with a wide scatter. That changes its energy above the hull only where elemental Sn is a competing phase."], "structure": {"cell": {"a": 6.284, "b": 16.67, "c": 7.647, "beta": 113.04}, "sites": [["Ba", "2a", 0, 0, 0], ["In", "2d", 0, 0.5, 0.5], ["In", "4e", 0.25, 0.25, 0], ["In", "8j", 0.1034, 0.3896, 0.2177], ["In", "8j", 0.1741, 0.1783, 0.3592], ["Sn", "2c", 0, 0, 0.5]], "relaxed_in": "r²SCAN", "starting_structure": "a calculated one from the Alexandria database"}, "values": {"filled_shells": {"Ba 5p": {"electrons_per_atom": 6.0, "centre_eV": -14.47, "lower_mark_eV": -14.5, "upper_mark_eV": -14.4}, "In 5s": {"electrons_per_atom": 1.3, "centre_eV": -4.74, "lower_mark_eV": -8.5, "upper_mark_eV": -1.1}, "In 5p": {"electrons_per_atom": 1.8, "centre_eV": -3.44, "lower_mark_eV": -8.0, "upper_mark_eV": -0.6}, "Sn 5s": {"electrons_per_atom": 1.5, "centre_eV": -6.62, "lower_mark_eV": -9.4, "upper_mark_eV": -1.9}, "Sn 5p": {"electrons_per_atom": 2.5, "centre_eV": -3.03, "lower_mark_eV": -7.2, "upper_mark_eV": -0.5}}, "states_at_the_fermi_level_per_eV_per_atom": 0.49, "mean_states_per_eV_per_atom_in_ranges_from_the_fermi_level": {"−1.5 to 0 eV": 0.44, "−0.3 to 0 eV": 0.46, "0 to 0.3 eV": 0.47, "0 to 1.5 eV": 0.49}, "shares_at_the_fermi_level_percent": {"In 5p": 56, "In 5s": 24, "Sn 5p": 8, "Ba 5d": 7, "Sn 5s": 1, "the rest": 4}, "states_at_the_fermi_level_per_eV_per_atom_of_its_element": {"Ba 5d": 0.45, "In 5s": 0.14, "In 5p": 0.32, "Sn 5s": 0.088, "Sn 5p": 0.52}}, "ground_state": {"method": "r²SCAN", "program": "our DFT code", "energy_above_hull_meV_per_atom": 72, "magnetic_order": "none"}, "notes_on_the_results": {"notes": ["Within 1.5 eV of the Fermi level the density of states, per eV and atom and averaged over about 0.1 eV, is highest (0.54) at +0.75 eV. Within 1.5 eV of the Fermi level it is lowest (0.40) at −0.35 eV."]}, "run_times": {"this_property": ["Our DFT code, r²SCAN single point with density of states, 2 runs (13 atoms, 245 k-points, 1,440-point k-mesh for the density of states): 85 to 87 s each on 16 vCPUs (AMD EPYC).", "Of these, the runs added for the analysis of the shells (methods run: r²SCAN) used 23 vCPU-minutes.", "Of these, the runs added for the analysis of the Fermi level (methods run: r²SCAN) used 23 vCPU-minutes.", "A calculation may also rest on runs that weren't added for it."]}}